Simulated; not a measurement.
{"material": "amorphous P₀.₇Sc₀.₃O₂.₂ on GaN", "family": "amorphous insulators on GaN and silicon carbide", "design": {"channel": "GaN", "host": "P", "guest": "Sc", "share": 0.3, "nitrogen": 0}, "what": "one periodic stack of amorphous P₀.₇Sc₀.₃O₂.₂ and GaN(0001), with two interfaces", "formula": "Ga120Sc11H18N120O88P25", "method": "Quenched from the melt with the learned potential PET-MAD, and partly relaxed in r²SCAN with the channel's inner planes held. The barriers use this stack's line-up, HSE06 edges for the channel, and dielectric-dependent PBE0 edges for the vibrating glass. The channel is two mirrored halves, whose backs are capped with hydrogen and face each other across a gap.", "check_against_measurements": {"summary": "Barriers for holes were compared with 18 photoemission values from three groups, mostly of simple oxides on GaN. A change of insulator within one group's values was 0.63 eV off, against 1.03 eV for predicting no change, but among the metal oxides alone it was hardly better than predicting no change. Barriers for electrons failed the same check (1.6 eV off, no better than no change), and oxynitrides, the interface's own dipole and the other properties are unchecked.", "properties": {"barrier for holes": {"bar": "missed, with an error in a change of 0.63 eV, where 0.5 was allowed and predicting no change gives 1.03", "least_change_taken_as_resolved": "0.65 eV"}}, "failed": {"barrier for electrons": "an error in a change of 1.63 eV, against a bar of 0.50 and 1.60 for predicting no change"}}, "known_limit": "Against 12 measured cases on GaN and SiC, ten of this method's conduction edges were within about 0.8 eV, as often high as low. MgO's was about 3 eV too low, and that of an oxide of Al and Ti 1.5 eV too high. So a change in the barrier for electrons between insulators was no better than predicting none.", "caveats": ["By our own rule, a cell is partly crystallised if its cations' strongest Bragg peak is over half a perfect crystal's. Glassy ones have 0.15 to 0.4 of it, and some lie between.", "The hybrid's gaps of these glasses can miss those of real films by about 2 eV either way. Silica's is 9.9 eV against a measured 8.9 (Afanas'ev and Stesmans, 2000), and MgO's barriers on GaN are 2.3 eV for holes and 0.1 for electrons, against a measured 1.2 and 2.8 (Supardan and colleagues, 2019)."], "quench_ps": 13.8, "partly_crystallised": false, "strongest_bragg_peak_of_the_cations": 0.193, "barriers_ev": {"electrons": 5.711, "holes": 0.218}, "r2scan_gap_at_one_k_point_ev": 0.617, "largest_force_left_ev_angstrom": 0.114, "structure_from_learned_potential": {"lattice_angstrom": [[9.567, 5.524, 0.0], [-9.567, 5.524, 0.0], [0.0, 0.0, 48.176]], "sites_fractional": [["Ga", 0.0001, 0.5009, 0.581], ["Ga", 0.1662, 0.8334, 0.5783], ["Ga", 0.9999, 0.9973, 0.581], ["Ga", 0.1653, 0.3296, 0.583], ["Ga", 0.3291, 0.664, 0.5823], ["Ga", 0.3366, 0.1666, 0.5819], ["Ga", 0.5013, 0.494, 0.5831], ["Ga", 0.6661, 0.8313, 0.5806], ["Ga", 0.5016, 0.9984, 0.5815], ["Ga", 0.6653, 0.3305, 0.5802], ["Ga", 0.8367, 0.6681, 0.5816], ["Ga", 0.831, 0.1627, 0.5812], ["N", 0.1664, 0.6655, 0.5679], ["N", 0.3366, 0.0006, 0.569], ["N", 0.168, 0.1654, 0.5698], ["N", 0.3338, 0.4974, 0.571], ["N", 0.4956, 0.8276, 0.5687], ["N", 0.4996, 0.3318, 0.5674], ["N", 0.6659, 0.663, 0.5702], ["N", 0.8349, 0.9982, 0.5682], ["N", 0.6668, 0.1653, 0.5681], ["N", 0.833, 0.4993, 0.5693], ["N", 0.9987, 0.8325, 0.5666], ["N", 0.9994, 0.3317, 0.5699], ["Ga", 0.167, 0.6664, 0.5276], ["Ga", 0.3347, 0.001, 0.5281], ["Ga", 0.1671, 0.1665, 0.5286], ["Ga", 0.3338, 0.4996, 0.5291], ["Ga", 0.4989, 0.8324, 0.5282], ["Ga", 0.4998, 0.3333, 0.5277], ["Ga", 0.6664, 0.6658, 0.5287], ["Ga", 0.8339, 0.9998, 0.5279], ["Ga", 0.6666, 0.1664, 0.5279], ["Ga", 0.8333, 0.5002, 0.5282], ["Ga", 0.9993, 0.8333, 0.5272], ["Ga", 1.0, 0.3328, 0.5286], ["N", 0.0, 0.5, 0.5152], ["N", 0.1667, 0.8333, 0.5152], ["N", 0.0, 0.0, 0.5152], ["N", 0.1667, 0.3333, 0.5152], ["N", 0.3333, 0.6667, 0.5152], ["N", 0.3333, 0.1667, 0.5152], ["N", 0.5, 0.5, 0.5152], ["N", 0.6667, 0.8333, 0.5152], ["N", 0.5, 0.0, 0.5152], ["N", 0.6667, 0.3333, 0.5152], ["N", 0.8333, 0.6667, 0.5152], ["N", 0.8333, 0.1667, 0.5152], ["Ga", 0.0, 0.5, 0.4746], ["Ga", 0.1667, 0.8333, 0.4746], ["Ga", 0.0, 0.0, 0.4746], ["Ga", 0.1667, 0.3333, 0.4746], ["Ga", 0.3333, 0.6667, 0.4746], ["Ga", 0.3333, 0.1667, 0.4746], ["Ga", 0.5, 0.5, 0.4746], ["Ga", 0.6667, 0.8333, 0.4746], ["Ga", 0.5, 0.0, 0.4746], ["Ga", 0.6667, 0.3333, 0.4746], ["Ga", 0.8333, 0.6667, 0.4746], ["Ga", 0.8333, 0.1667, 0.4746], ["N", 0.1667, 0.6667, 0.4613], ["N", 0.3333, 1.0, 0.4613], ["N", 0.1667, 0.1667, 0.4613], ["N", 0.3333, 0.5, 0.4613], ["N", 0.5, 0.8333, 0.4613], ["N", 0.5, 0.3333, 0.4613], ["N", 0.6667, 0.6667, 0.4613], ["N", 0.8333, 1.0, 0.4613], ["N", 0.6667, 0.1667, 0.4613], ["N", 0.8333, 0.5, 0.4613], ["N", 0.0, 0.8333, 0.4613], ["N", 1.0, 0.3333, 0.4613], ["Ga", 0.1667, 0.6667, 0.4207], ["Ga", 0.3333, 1.0, 0.4207], ["Ga", 0.1667, 0.1667, 0.4207], ["Ga", 0.3333, 0.5, 0.4207], ["Ga", 0.5, 0.8333, 0.4207], ["Ga", 0.5, 0.3333, 0.4207], ["Ga", 0.6667, 0.6667, 0.4207], ["Ga", 0.8333, 1.0, 0.4207], ["Ga", 0.6667, 0.1667, 0.4207], ["Ga", 0.8333, 0.5, 0.4207], ["Ga", 0.0, 0.8333, 0.4207], ["Ga", 1.0, 0.3333, 0.4207], ["N", 0.0, 0.5, 0.4074], ["N", 0.1667, 0.8333, 0.4074], ["N", 0.0, 0.0, 0.4074], ["N", 0.1667, 0.3333, 0.4074], ["N", 0.3333, 0.6667, 0.4074], ["N", 0.3333, 0.1667, 0.4074], ["N", 0.5, 0.5, 0.4074], ["N", 0.6667, 0.8333, 0.4074], ["N", 0.5, 0.0, 0.4074], ["N", 0.6667, 0.3333, 0.4074], ["N", 0.8333, 0.6667, 0.4074], ["N", 0.8333, 0.1667, 0.4074], ["Ga", 0.0, 0.5, 0.3668], ["Ga", 0.1667, 0.8333, 0.3668], ["Ga", 0.0, 0.0, 0.3668], ["Ga", 0.1667, 0.3333, 0.3668], ["Ga", 0.3333, 0.6667, 0.3668], ["Ga", 0.3333, 0.1667, 0.3668], ["Ga", 0.5, 0.5, 0.3668], ["Ga", 0.6667, 0.8333, 0.3668], ["Ga", 0.5, 0.0, 0.3668], ["Ga", 0.6667, 0.3333, 0.3668], ["Ga", 0.8333, 0.6667, 0.3668], ["Ga", 0.8333, 0.1667, 0.3668], ["N", 0.1667, 0.6667, 0.3535], ["N", 0.3333, 1.0, 0.3535], ["N", 0.1667, 0.1667, 0.3535], ["N", 0.3333, 0.5, 0.3535], ["N", 0.5, 0.8333, 0.3535], ["N", 0.5, 0.3333, 0.3535], ["N", 0.6667, 0.6667, 0.3535], ["N", 0.8333, 1.0, 0.3535], ["N", 0.6667, 0.1667, 0.3535], ["N", 0.8333, 0.5, 0.3535], ["N", 0.0, 0.8333, 0.3535], ["N", 1.0, 0.3333, 0.3535], ["H", 0.3333, 1.0, 0.3323], ["H", 0.1667, 0.1667, 0.3323], ["H", 0.3333, 0.5, 0.3323], ["H", 0.5, 0.8333, 0.3323], ["H", 0.6667, 0.6667, 0.3323], ["H", 0.6667, 0.1667, 0.3323], ["H", 0.8333, 0.5, 0.3323], ["H", 0.0, 0.8333, 0.3323], ["H", 1.0, 0.3333, 0.3323], ["Ga", 0.9973, 0.4996, 0.0006], ["Ga", 0.172, 0.8366, 0.0017], ["Ga", 0.0053, 0.0049, 0.0029], ["Ga", 0.1678, 0.3343, 0.0012], ["Ga", 0.3302, 0.669, 0.9993], ["Ga", 0.3353, 0.1701, 0.0003], ["Ga", 0.5037, 0.505, 0.9978], ["Ga", 0.6704, 0.839, 0.999], ["Ga", 0.5032, 0.0064, 0.0014], ["Ga", 0.6752, 0.3384, 0.9989], ["Ga", 0.8348, 0.6689, 0.0041], ["Ga", 0.8358, 0.1646, 0.9996], ["N", 0.1645, 0.6656, 0.0138], ["N", 0.337, 0.0062, 0.0142], ["N", 0.1723, 0.1715, 0.0154], ["N", 0.3364, 0.5044, 0.0117], ["N", 0.5, 0.8355, 0.012], ["N", 0.5054, 0.3383, 0.0111], ["N", 0.6645, 0.6707, 0.0132], ["N", 0.8355, 0.9998, 0.0141], ["N", 0.6727, 0.1711, 0.0134], ["N", 0.8346, 0.5019, 0.015], ["N", 0.0049, 0.8366, 0.0138], ["N", 0.0002, 0.333, 0.013], ["Ga", 0.1662, 0.6659, 0.0541], ["Ga", 0.334, 0.0014, 0.0544], ["Ga", 0.1679, 0.1676, 0.0549], ["Ga", 0.3342, 0.5008, 0.0532], ["Ga", 0.5001, 0.8334, 0.0534], ["Ga", 0.5013, 0.3345, 0.0529], ["Ga", 0.6651, 0.6672, 0.0539], ["Ga", 0.8331, 0.9999, 0.0542], ["Ga", 0.6682, 0.168, 0.0538], ["Ga", 0.8334, 0.4992, 0.0547], ["Ga", 0.0012, 0.834, 0.0546], ["Ga", 0.9997, 0.3329, 0.0537], ["N", 0.0, 0.5, 0.0672], ["N", 0.1667, 0.8333, 0.0672], ["N", 0.0, 0.0, 0.0672], ["N", 0.1667, 0.3333, 0.0672], ["N", 0.3333, 0.6667, 0.0672], ["N", 0.3333, 0.1667, 0.0672], ["N", 0.5, 0.5, 0.0672], ["N", 0.6667, 0.8333, 0.0672], ["N", 0.5, 0.0, 0.0672], ["N", 0.6667, 0.3333, 0.0672], ["N", 0.8333, 0.6667, 0.0672], ["N", 0.8333, 0.1667, 0.0672], ["Ga", 0.0, 0.5, 0.1078], ["Ga", 0.1667, 0.8333, 0.1078], ["Ga", 0.0, 0.0, 0.1078], ["Ga", 0.1667, 0.3333, 0.1078], ["Ga", 0.3333, 0.6667, 0.1078], ["Ga", 0.3333, 0.1667, 0.1078], ["Ga", 0.5, 0.5, 0.1078], ["Ga", 0.6667, 0.8333, 0.1078], ["Ga", 0.5, 0.0, 0.1078], ["Ga", 0.6667, 0.3333, 0.1078], ["Ga", 0.8333, 0.6667, 0.1078], ["Ga", 0.8333, 0.1667, 0.1078], ["N", 0.1667, 0.6667, 0.1211], ["N", 0.3333, 1.0, 0.1211], ["N", 0.1667, 0.1667, 0.1211], ["N", 0.3333, 0.5, 0.1211], ["N", 0.5, 0.8333, 0.1211], ["N", 0.5, 0.3333, 0.1211], ["N", 0.6667, 0.6667, 0.1211], ["N", 0.8333, 1.0, 0.1211], ["N", 0.6667, 0.1667, 0.1211], ["N", 0.8333, 0.5, 0.1211], ["N", 0.0, 0.8333, 0.1211], ["N", 1.0, 0.3333, 0.1211], ["Ga", 0.1667, 0.6667, 0.1617], ["Ga", 0.3333, 1.0, 0.1617], ["Ga", 0.1667, 0.1667, 0.1617], ["Ga", 0.3333, 0.5, 0.1617], ["Ga", 0.5, 0.8333, 0.1617], ["Ga", 0.5, 0.3333, 0.1617], ["Ga", 0.6667, 0.6667, 0.1617], ["Ga", 0.8333, 1.0, 0.1617], ["Ga", 0.6667, 0.1667, 0.1617], ["Ga", 0.8333, 0.5, 0.1617], ["Ga", 0.0, 0.8333, 0.1617], ["Ga", 1.0, 0.3333, 0.1617], ["N", 0.0, 0.5, 0.175], ["N", 0.1667, 0.8333, 0.175], ["N", 0.0, 0.0, 0.175], ["N", 0.1667, 0.3333, 0.175], ["N", 0.3333, 0.6667, 0.175], ["N", 0.3333, 0.1667, 0.175], ["N", 0.5, 0.5, 0.175], ["N", 0.6667, 0.8333, 0.175], ["N", 0.5, 0.0, 0.175], ["N", 0.6667, 0.3333, 0.175], ["N", 0.8333, 0.6667, 0.175], ["N", 0.8333, 0.1667, 0.175], ["Ga", 0.0, 0.5, 0.2156], ["Ga", 0.1667, 0.8333, 0.2156], ["Ga", 0.0, 0.0, 0.2156], ["Ga", 0.1667, 0.3333, 0.2156], ["Ga", 0.3333, 0.6667, 0.2156], ["Ga", 0.3333, 0.1667, 0.2156], ["Ga", 0.5, 0.5, 0.2156], ["Ga", 0.6667, 0.8333, 0.2156], ["Ga", 0.5, 0.0, 0.2156], ["Ga", 0.6667, 0.3333, 0.2156], ["Ga", 0.8333, 0.6667, 0.2156], ["Ga", 0.8333, 0.1667, 0.2156], ["N", 0.1667, 0.6667, 0.2289], ["N", 0.3333, 1.0, 0.2289], ["N", 0.1667, 0.1667, 0.2289], ["N", 0.3333, 0.5, 0.2289], ["N", 0.5, 0.8333, 0.2289], ["N", 0.5, 0.3333, 0.2289], ["N", 0.6667, 0.6667, 0.2289], ["N", 0.8333, 1.0, 0.2289], ["N", 0.6667, 0.1667, 0.2289], ["N", 0.8333, 0.5, 0.2289], ["N", 0.0, 0.8333, 0.2289], ["N", 1.0, 0.3333, 0.2289], ["H", 0.3333, 1.0, 0.2501], ["H", 0.1667, 0.1667, 0.2501], ["H", 0.3333, 0.5, 0.2501], ["H", 0.5, 0.8333, 0.2501], ["H", 0.6667, 0.6667, 0.2501], ["H", 0.6667, 0.1667, 0.2501], ["H", 0.8333, 0.5, 0.2501], ["H", 0.0, 0.8333, 0.2501], ["H", 1.0, 0.3333, 0.2501], ["P", 0.5118, 0.3224, 0.6303], ["O", 0.2156, 0.8028, 0.8443], ["O", 0.2361, 0.7522, 0.7932], ["O", 0.5384, 0.0367, 0.7557], ["P", 0.9295, 0.6884, 0.7868], ["P", 0.1499, 0.2387, 0.8552], ["O", 0.9602, 0.4354, 0.7228], ["O", 0.52, 0.0585, 0.9645], ["O", 0.5311, 0.989, 0.6193], ["O", 0.2814, 0.6378, 0.6208], ["Sc", 0.3276, 0.6696, 0.7689], ["O", 0.0197, 0.2042, 0.6681], ["O", 0.8548, 0.5449, 0.9262], ["O", 0.1022, 0.0955, 0.7764], ["O", 0.2829, 0.3595, 0.6645], ["O", 0.2992, 0.674, 0.9614], ["O", 0.1279, 0.4599, 0.6569], ["O", 0.15, 0.7002, 0.9231], ["O", 0.3954, 0.874, 0.9284], ["O", 0.4308, 0.1568, 0.7045], ["O", 0.8414, 0.312, 0.7651], ["O", 0.1005, 0.3535, 0.8606], ["O", 0.213, 0.8679, 0.6951], ["O", 0.1989, 0.213, 0.7069], ["P", 0.5204, 0.3021, 0.6958], ["O", 0.6716, 0.9864, 0.66], ["O", 0.9886, 0.9588, 0.7335], ["Sc", 0.6572, 0.7487, 0.7356], ["Sc", 0.6564, 0.4498, 0.8153], ["P", 0.8142, 0.2486, 0.7959], ["P", 0.18, 0.5187, 0.858], ["O", 0.8507, 0.9895, 0.9204], ["O", 0.9497, 0.2626, 0.8055], ["P", 0.8452, 0.4113, 0.9431], ["O", 0.2869, 0.2857, 0.8728], ["P", 0.8375, 0.6686, 0.9366], ["O", 0.5803, 0.4761, 0.8484], ["P", 0.1629, 0.1687, 0.9534], ["O", 0.6965, 0.6406, 0.9226], ["O", 0.9542, 0.8073, 0.9291], ["O", 0.5116, 0.4569, 0.6212], ["O", 0.04, 0.0348, 0.9654], ["O", 0.4684, 0.6006, 0.9099], ["Sc", 0.4523, 0.4891, 0.8725], ["Sc", 0.3725, 0.9528, 0.7279], ["O", 0.5028, 0.5216, 0.9589], ["O", 0.307, 0.3372, 0.7579], ["O", 0.5269, 0.4311, 0.7853], ["O", 0.7104, 0.3574, 0.9613], ["P", 0.1466, 0.5805, 0.6375], ["O", 0.4848, 0.5993, 0.7555], ["O", 0.1418, 0.5555, 0.8277], ["O", 0.1475, 0.8449, 0.616], ["O", 0.0166, 0.5245, 0.6194], ["O", 0.3044, 0.1761, 0.9617], ["P", 0.4181, 0.4635, 0.7736], ["P", 0.6503, 0.9575, 0.6933], ["O", 0.1128, 0.4682, 0.7664], ["P", 0.5161, 0.028, 0.9338], ["O", 0.5232, 0.3122, 0.6618], ["O", 0.9675, 0.6441, 0.6916], ["O", 0.0081, 0.9693, 0.6195], ["P", 0.9882, 0.3752, 0.748], ["P", 0.0855, 0.9768, 0.7584], ["O", 0.1225, 0.5771, 0.8782], ["O", 0.1588, 0.1605, 0.922], ["O", 0.6813, 0.8688, 0.9607], ["P", 0.1358, 0.3183, 0.6525], ["O", 0.6424, 0.3245, 0.6184], ["P", 0.2957, 0.3639, 0.6997], ["O", 0.0356, 0.1026, 0.866], ["P", 0.016, 0.8397, 0.628], ["P", 0.1612, 0.7062, 0.82], ["O", 0.7613, 0.6589, 0.7306], ["P", 0.5321, 0.5351, 0.9278], ["Sc", 0.8403, 0.5432, 0.7244], ["O", 0.5292, 0.9762, 0.6996], ["O", 0.9738, 0.4809, 0.963], ["O", 0.6694, 0.3821, 0.7047], ["O", 0.2225, 0.8547, 0.9649], ["O", 0.7491, 0.3219, 0.8113], ["O", 0.9686, 0.793, 0.8756], ["O", 0.2134, 0.9714, 0.7502], ["O", 0.7043, 0.0874, 0.7943], ["O", 0.1592, 0.6953, 0.6576], ["O", 0.4539, 0.399, 0.702], ["P", 0.6062, 0.9682, 0.7718], ["O", 0.7935, 0.0681, 0.7034], ["O", 0.3766, 0.1932, 0.6199], ["Sc", 0.9887, 0.1187, 0.7126], ["O", 0.3337, 0.7678, 0.7371], ["O", 0.0048, 0.2454, 0.7437], ["O", 0.4953, 0.1254, 0.9157], ["O", 0.0362, 0.8411, 0.6599], ["O", 0.1406, 0.3017, 0.6212], ["O", 0.1858, 0.2479, 0.8251], ["Sc", 0.3395, 0.1725, 0.9059], ["Sc", 0.14, 0.2896, 0.7859], ["O", 0.4935, 0.3962, 0.9131], ["O", 0.0056, 0.6728, 0.8138], ["O", 0.2762, 0.4782, 0.7093], ["O", 0.7045, 0.9355, 0.7548], ["O", 0.3344, 0.5673, 0.8573], ["O", 0.7951, 0.122, 0.6186], ["O", 0.9408, 0.6066, 0.7631], ["O", 0.8349, 0.1293, 0.962], ["O", 0.7857, 0.6376, 0.7983], ["O", 0.629, 0.8115, 0.6977], ["P", 0.0952, 0.7608, 0.6794], ["O", 0.9946, 0.8456, 0.7798], ["Sc", 0.0032, 0.9556, 0.8964], ["Sc", 0.1271, 0.7766, 0.8837], ["P", 0.7646, 0.0023, 0.9425], ["O", 0.5064, 0.8379, 0.7876], ["O", 0.1644, 0.3016, 0.9634], ["O", 0.8428, 0.3159, 0.9221], ["O", 0.8816, 0.7055, 0.6194], ["P", 0.256, 0.7661, 0.9451], ["O", 0.3332, 0.4937, 0.7953], ["P", 0.6642, 0.9886, 0.6289], ["O", 0.6481, 0.0204, 0.9253], ["O", 0.663, 0.8561, 0.6183], ["O", 0.2118, 0.9861, 0.8947], ["O", 0.8063, 0.6509, 0.9672]]}, "structure_after_r2scan": {"lattice_angstrom": [[9.567, 5.524, 0.0], [-9.567, 5.524, 0.0], [0.0, 0.0, 48.176]], "sites_fractional": [["Ga", 0.9998, 0.5014, 0.5816], ["Ga", 0.1657, 0.8342, 0.5788], ["Ga", 0.999, 0.9978, 0.5814], ["Ga", 0.1647, 0.3299, 0.5838], ["Ga", 0.3282, 0.6642, 0.5829], ["Ga", 0.336, 0.167, 0.5823], ["Ga", 0.5003, 0.4944, 0.5834], ["Ga", 0.6655, 0.8317, 0.581], ["Ga", 0.5014, 0.9982, 0.5823], ["Ga", 0.6642, 0.3308, 0.5812], ["Ga", 0.8364, 0.6685, 0.582], ["Ga", 0.8302, 0.1626, 0.5822], ["N", 0.166, 0.6664, 0.568], ["N", 0.3369, 0.0011, 0.5692], ["N", 0.1675, 0.166, 0.5699], ["N", 0.3329, 0.4978, 0.571], ["N", 0.4949, 0.8277, 0.5688], ["N", 0.4994, 0.3324, 0.5675], ["N", 0.6656, 0.6635, 0.5702], ["N", 0.8343, 0.9989, 0.5683], ["N", 0.6664, 0.1658, 0.5685], ["N", 0.8324, 0.4994, 0.5695], ["N", 0.9983, 0.8332, 0.5666], ["N", 0.9986, 0.3317, 0.5702], ["Ga", 0.167, 0.6665, 0.5279], ["Ga", 0.3349, 0.0012, 0.5284], ["Ga", 0.167, 0.1667, 0.5289], ["Ga", 0.3335, 0.4997, 0.5294], ["Ga", 0.4987, 0.8324, 0.5285], ["Ga", 0.4999, 0.3334, 0.528], ["Ga", 0.6664, 0.6659, 0.529], ["Ga", 0.8339, 0.0001, 0.5282], ["Ga", 0.6666, 0.1666, 0.5284], ["Ga", 0.8331, 0.5001, 0.5286], ["Ga", 0.9992, 0.8334, 0.5274], ["Ga", 0.9998, 0.3327, 0.529], ["N", 0.0, 0.5, 0.5152], ["N", 0.1667, 0.8333, 0.5152], ["N", 0.0, 0.0, 0.5152], ["N", 0.1667, 0.3333, 0.5152], ["N", 0.3333, 0.6667, 0.5152], ["N", 0.3333, 0.1667, 0.5152], ["N", 0.5, 0.5, 0.5152], ["N", 0.6667, 0.8333, 0.5152], ["N", 0.5, 0.0, 0.5152], ["N", 0.6667, 0.3333, 0.5152], ["N", 0.8333, 0.6667, 0.5152], ["N", 0.8333, 0.1667, 0.5152], ["Ga", 0.0, 0.5, 0.4746], ["Ga", 0.1667, 0.8333, 0.4746], ["Ga", 0.0, 0.0, 0.4746], ["Ga", 0.1667, 0.3333, 0.4746], ["Ga", 0.3333, 0.6667, 0.4746], ["Ga", 0.3333, 0.1667, 0.4746], ["Ga", 0.5, 0.5, 0.4746], ["Ga", 0.6667, 0.8333, 0.4746], ["Ga", 0.5, 0.0, 0.4746], ["Ga", 0.6667, 0.3333, 0.4746], ["Ga", 0.8333, 0.6667, 0.4746], ["Ga", 0.8333, 0.1667, 0.4746], ["N", 0.1667, 0.6667, 0.4613], ["N", 0.3333, 1.0, 0.4613], ["N", 0.1667, 0.1667, 0.4613], ["N", 0.3333, 0.5, 0.4613], ["N", 0.5, 0.8333, 0.4613], ["N", 0.5, 0.3333, 0.4613], ["N", 0.6667, 0.6667, 0.4613], ["N", 0.8333, 1.0, 0.4613], ["N", 0.6667, 0.1667, 0.4613], ["N", 0.8333, 0.5, 0.4613], ["N", 0.0, 0.8333, 0.4613], ["N", 1.0, 0.3333, 0.4613], ["Ga", 0.1667, 0.6667, 0.4207], ["Ga", 0.3333, 1.0, 0.4207], ["Ga", 0.1667, 0.1667, 0.4207], ["Ga", 0.3333, 0.5, 0.4207], ["Ga", 0.5, 0.8333, 0.4207], ["Ga", 0.5, 0.3333, 0.4207], ["Ga", 0.6667, 0.6667, 0.4207], ["Ga", 0.8333, 1.0, 0.4207], ["Ga", 0.6667, 0.1667, 0.4207], ["Ga", 0.8333, 0.5, 0.4207], ["Ga", 0.0, 0.8333, 0.4207], ["Ga", 1.0, 0.3333, 0.4207], ["N", 0.0, 0.5, 0.4074], ["N", 0.1667, 0.8333, 0.4074], ["N", 0.0, 0.0, 0.4074], ["N", 0.1667, 0.3333, 0.4074], ["N", 0.3333, 0.6667, 0.4074], ["N", 0.3333, 0.1667, 0.4074], ["N", 0.5, 0.5, 0.4074], ["N", 0.6667, 0.8333, 0.4074], ["N", 0.5, 0.0, 0.4074], ["N", 0.6667, 0.3333, 0.4074], ["N", 0.8333, 0.6667, 0.4074], ["N", 0.8333, 0.1667, 0.4074], ["Ga", 0.0, 0.5, 0.3668], ["Ga", 0.1667, 0.8333, 0.3668], ["Ga", 0.0, 0.0, 0.3668], ["Ga", 0.1667, 0.3333, 0.3668], ["Ga", 0.3333, 0.6667, 0.3668], ["Ga", 0.3333, 0.1667, 0.3668], ["Ga", 0.5, 0.5, 0.3668], ["Ga", 0.6667, 0.8333, 0.3668], ["Ga", 0.5, 0.0, 0.3668], ["Ga", 0.6667, 0.3333, 0.3668], ["Ga", 0.8333, 0.6667, 0.3668], ["Ga", 0.8333, 0.1667, 0.3668], ["N", 0.1667, 0.6667, 0.3535], ["N", 0.3333, 1.0, 0.3535], ["N", 0.1667, 0.1667, 0.3535], ["N", 0.3333, 0.5, 0.3535], ["N", 0.5, 0.8333, 0.3535], ["N", 0.5, 0.3333, 0.3535], ["N", 0.6667, 0.6667, 0.3535], ["N", 0.8333, 1.0, 0.3535], ["N", 0.6667, 0.1667, 0.3535], ["N", 0.8333, 0.5, 0.3535], ["N", 0.0, 0.8333, 0.3535], ["N", 1.0, 0.3333, 0.3535], ["H", 0.3333, 1.0, 0.3323], ["H", 0.1667, 0.1667, 0.3323], ["H", 0.3333, 0.5, 0.3323], ["H", 0.5, 0.8333, 0.3323], ["H", 0.6667, 0.6667, 0.3323], ["H", 0.6667, 0.1667, 0.3323], ["H", 0.8333, 0.5, 0.3323], ["H", 0.0, 0.8333, 0.3323], ["H", 1.0, 0.3333, 0.3323], ["Ga", 0.9966, 0.4989, 0.0005], ["Ga", 0.1705, 0.8346, 0.0011], ["Ga", 0.0041, 0.004, 0.0027], ["Ga", 0.1669, 0.3331, 0.0008], ["Ga", 0.3292, 0.6677, 0.9993], ["Ga", 0.3338, 0.1686, 0.0002], ["Ga", 0.5026, 0.5039, 0.9975], ["Ga", 0.6685, 0.8388, 0.9991], ["Ga", 0.5016, 0.0056, 0.0014], ["Ga", 0.675, 0.3373, 0.9984], ["Ga", 0.8326, 0.6673, 0.0034], ["Ga", 0.8342, 0.1634, 0.9999], ["N", 0.1636, 0.6646, 0.0139], ["N", 0.3345, 0.0041, 0.0141], ["N", 0.1711, 0.1706, 0.0155], ["N", 0.3352, 0.5031, 0.0119], ["N", 0.4985, 0.835, 0.0123], ["N", 0.5051, 0.3373, 0.011], ["N", 0.6633, 0.6705, 0.0131], ["N", 0.8345, 0.9987, 0.0143], ["N", 0.6712, 0.1698, 0.0135], ["N", 0.8337, 0.501, 0.0149], ["N", 0.003, 0.8346, 0.0133], ["N", 0.9995, 0.3321, 0.013], ["Ga", 0.166, 0.6659, 0.054], ["Ga", 0.3336, 0.0011, 0.0542], ["Ga", 0.1678, 0.1676, 0.0548], ["Ga", 0.3339, 0.5006, 0.053], ["Ga", 0.4997, 0.8334, 0.0533], ["Ga", 0.5014, 0.3344, 0.0526], ["Ga", 0.6649, 0.6672, 0.0536], ["Ga", 0.8329, 0.9998, 0.0542], ["Ga", 0.6679, 0.1678, 0.0537], ["Ga", 0.8332, 0.4991, 0.0544], ["Ga", 0.0009, 0.8336, 0.0541], ["Ga", 0.9997, 0.3328, 0.0535], ["N", 0.0, 0.5, 0.0672], ["N", 0.1667, 0.8333, 0.0672], ["N", 0.0, 0.0, 0.0672], ["N", 0.1667, 0.3333, 0.0672], ["N", 0.3333, 0.6667, 0.0672], ["N", 0.3333, 0.1667, 0.0672], ["N", 0.5, 0.5, 0.0672], ["N", 0.6667, 0.8333, 0.0672], ["N", 0.5, 0.0, 0.0672], ["N", 0.6667, 0.3333, 0.0672], ["N", 0.8333, 0.6667, 0.0672], ["N", 0.8333, 0.1667, 0.0672], ["Ga", 0.0, 0.5, 0.1078], ["Ga", 0.1667, 0.8333, 0.1078], ["Ga", 0.0, 0.0, 0.1078], ["Ga", 0.1667, 0.3333, 0.1078], ["Ga", 0.3333, 0.6667, 0.1078], ["Ga", 0.3333, 0.1667, 0.1078], ["Ga", 0.5, 0.5, 0.1078], ["Ga", 0.6667, 0.8333, 0.1078], ["Ga", 0.5, 0.0, 0.1078], ["Ga", 0.6667, 0.3333, 0.1078], ["Ga", 0.8333, 0.6667, 0.1078], ["Ga", 0.8333, 0.1667, 0.1078], ["N", 0.1667, 0.6667, 0.1211], ["N", 0.3333, 1.0, 0.1211], ["N", 0.1667, 0.1667, 0.1211], ["N", 0.3333, 0.5, 0.1211], ["N", 0.5, 0.8333, 0.1211], ["N", 0.5, 0.3333, 0.1211], ["N", 0.6667, 0.6667, 0.1211], ["N", 0.8333, 1.0, 0.1211], ["N", 0.6667, 0.1667, 0.1211], ["N", 0.8333, 0.5, 0.1211], ["N", 0.0, 0.8333, 0.1211], ["N", 1.0, 0.3333, 0.1211], ["Ga", 0.1667, 0.6667, 0.1617], ["Ga", 0.3333, 1.0, 0.1617], ["Ga", 0.1667, 0.1667, 0.1617], ["Ga", 0.3333, 0.5, 0.1617], ["Ga", 0.5, 0.8333, 0.1617], ["Ga", 0.5, 0.3333, 0.1617], ["Ga", 0.6667, 0.6667, 0.1617], ["Ga", 0.8333, 1.0, 0.1617], ["Ga", 0.6667, 0.1667, 0.1617], ["Ga", 0.8333, 0.5, 0.1617], ["Ga", 0.0, 0.8333, 0.1617], ["Ga", 1.0, 0.3333, 0.1617], ["N", 0.0, 0.5, 0.175], ["N", 0.1667, 0.8333, 0.175], ["N", 0.0, 0.0, 0.175], ["N", 0.1667, 0.3333, 0.175], ["N", 0.3333, 0.6667, 0.175], ["N", 0.3333, 0.1667, 0.175], ["N", 0.5, 0.5, 0.175], ["N", 0.6667, 0.8333, 0.175], ["N", 0.5, 0.0, 0.175], ["N", 0.6667, 0.3333, 0.175], ["N", 0.8333, 0.6667, 0.175], ["N", 0.8333, 0.1667, 0.175], ["Ga", 0.0, 0.5, 0.2156], ["Ga", 0.1667, 0.8333, 0.2156], ["Ga", 0.0, 0.0, 0.2156], ["Ga", 0.1667, 0.3333, 0.2156], ["Ga", 0.3333, 0.6667, 0.2156], ["Ga", 0.3333, 0.1667, 0.2156], ["Ga", 0.5, 0.5, 0.2156], ["Ga", 0.6667, 0.8333, 0.2156], ["Ga", 0.5, 0.0, 0.2156], ["Ga", 0.6667, 0.3333, 0.2156], ["Ga", 0.8333, 0.6667, 0.2156], ["Ga", 0.8333, 0.1667, 0.2156], ["N", 0.1667, 0.6667, 0.2289], ["N", 0.3333, 1.0, 0.2289], ["N", 0.1667, 0.1667, 0.2289], ["N", 0.3333, 0.5, 0.2289], ["N", 0.5, 0.8333, 0.2289], ["N", 0.5, 0.3333, 0.2289], ["N", 0.6667, 0.6667, 0.2289], ["N", 0.8333, 1.0, 0.2289], ["N", 0.6667, 0.1667, 0.2289], ["N", 0.8333, 0.5, 0.2289], ["N", 0.0, 0.8333, 0.2289], ["N", 1.0, 0.3333, 0.2289], ["H", 0.3333, 1.0, 0.2501], ["H", 0.1667, 0.1667, 0.2501], ["H", 0.3333, 0.5, 0.2501], ["H", 0.5, 0.8333, 0.2501], ["H", 0.6667, 0.6667, 0.2501], ["H", 0.6667, 0.1667, 0.2501], ["H", 0.8333, 0.5, 0.2501], ["H", 0.0, 0.8333, 0.2501], ["H", 1.0, 0.3333, 0.2501], ["P", 0.5077, 0.3236, 0.6309], ["O", 0.1935, 0.7856, 0.8453], ["O", 0.2208, 0.7423, 0.7943], ["O", 0.5345, 0.0408, 0.7556], ["P", 0.9169, 0.6875, 0.7864], ["P", 0.1303, 0.2267, 0.8549], ["O", 0.9501, 0.4323, 0.7231], ["O", 0.5084, 0.0558, 0.9648], ["O", 0.5306, 0.9883, 0.6199], ["O", 0.2807, 0.64, 0.6211], ["Sc", 0.3203, 0.6705, 0.7694], ["O", 0.0147, 0.2065, 0.6679], ["O", 0.8478, 0.5361, 0.926], ["O", 0.0935, 0.0953, 0.776], ["O", 0.279, 0.3634, 0.6655], ["O", 0.2969, 0.6708, 0.9616], ["O", 0.1251, 0.4635, 0.6574], ["O", 0.1504, 0.6914, 0.9222], ["O", 0.3935, 0.8705, 0.9287], ["O", 0.4237, 0.1609, 0.7053], ["O", 0.8312, 0.312, 0.7657], ["O", 0.0736, 0.3352, 0.8605], ["O", 0.2118, 0.8749, 0.6948], ["O", 0.1929, 0.2191, 0.7083], ["P", 0.5146, 0.3055, 0.6966], ["O", 0.6676, 0.9778, 0.6607], ["O", 0.9797, 0.9584, 0.7334], ["Sc", 0.654, 0.7495, 0.7379], ["Sc", 0.6484, 0.4538, 0.817], ["P", 0.8038, 0.2503, 0.7966], ["P", 0.1444, 0.5, 0.8586], ["O", 0.8424, 0.9869, 0.9209], ["O", 0.9383, 0.2617, 0.806], ["P", 0.8478, 0.4068, 0.9428], ["O", 0.2695, 0.2786, 0.8722], ["P", 0.822, 0.6541, 0.937], ["O", 0.5649, 0.477, 0.8495], ["P", 0.1593, 0.1648, 0.9532], ["O", 0.6822, 0.6241, 0.9226], ["O", 0.9379, 0.7969, 0.9316], ["O", 0.5077, 0.4577, 0.6212], ["O", 0.034, 0.0327, 0.9654], ["O", 0.4563, 0.595, 0.9108], ["Sc", 0.4309, 0.4863, 0.8725], ["Sc", 0.3672, 0.9555, 0.7286], ["O", 0.4902, 0.5121, 0.959], ["O", 0.3002, 0.3414, 0.7587], ["O", 0.5119, 0.4262, 0.7882], ["O", 0.7126, 0.3436, 0.9611], ["P", 0.1463, 0.5843, 0.638], ["O", 0.482, 0.602, 0.7582], ["O", 0.1154, 0.5402, 0.8279], ["O", 0.1464, 0.8502, 0.6162], ["O", 0.0168, 0.5288, 0.6196], ["O", 0.2978, 0.1692, 0.9623], ["P", 0.4086, 0.4637, 0.7755], ["P", 0.6437, 0.9595, 0.6948], ["O", 0.1023, 0.4682, 0.7669], ["P", 0.5079, 0.027, 0.934], ["O", 0.5135, 0.3141, 0.6622], ["O", 0.968, 0.6466, 0.6917], ["O", 0.0033, 0.9702, 0.6197], ["P", 0.9779, 0.3746, 0.7486], ["P", 0.077, 0.9764, 0.7583], ["O", 0.0736, 0.5491, 0.8778], ["O", 0.1533, 0.1548, 0.922], ["O", 0.6725, 0.8688, 0.9609], ["P", 0.1333, 0.3217, 0.6531], ["O", 0.6389, 0.3258, 0.6191], ["P", 0.2916, 0.3692, 0.701], ["O", 0.0211, 0.0892, 0.8663], ["P", 0.0136, 0.8419, 0.6283], ["P", 0.1403, 0.6931, 0.8203], ["O", 0.755, 0.6583, 0.7305], ["P", 0.5167, 0.5235, 0.9277], ["Sc", 0.8359, 0.5451, 0.7244], ["O", 0.5222, 0.9796, 0.6989], ["O", 0.9749, 0.4835, 0.9629], ["O", 0.6648, 0.3848, 0.7043], ["O", 0.2131, 0.8457, 0.9641], ["O", 0.7418, 0.3261, 0.8122], ["O", 0.9437, 0.7759, 0.8774], ["O", 0.2046, 0.9706, 0.7502], ["O", 0.6913, 0.0899, 0.7954], ["O", 0.1595, 0.7008, 0.6574], ["O", 0.4497, 0.4031, 0.7029], ["P", 0.5978, 0.9706, 0.7726], ["O", 0.786, 0.0733, 0.7042], ["O", 0.3736, 0.194, 0.62], ["Sc", 0.9816, 0.1204, 0.7134], ["O", 0.3275, 0.7716, 0.7379], ["O", 0.9961, 0.245, 0.7446], ["O", 0.4828, 0.1206, 0.9157], ["O", 0.0325, 0.8432, 0.66], ["O", 0.1413, 0.3069, 0.6217], ["O", 0.1663, 0.2366, 0.8249], ["Sc", 0.3239, 0.1605, 0.9026], ["Sc", 0.1287, 0.2886, 0.7859], ["O", 0.4725, 0.3839, 0.9133], ["O", 0.9875, 0.6666, 0.8138], ["O", 0.2753, 0.4858, 0.7102], ["O", 0.6976, 0.9369, 0.7565], ["O", 0.3001, 0.5562, 0.8605], ["O", 0.7939, 0.121, 0.6194], ["O", 0.9325, 0.6071, 0.7629], ["O", 0.83, 0.1278, 0.9625], ["O", 0.7719, 0.6386, 0.797], ["O", 0.6224, 0.815, 0.7003], ["P", 0.0944, 0.765, 0.6797], ["O", 0.987, 0.8456, 0.7798], ["Sc", 0.9867, 0.9427, 0.8969], ["Sc", 0.1014, 0.756, 0.8838], ["P", 0.7574, 0.0024, 0.9427], ["O", 0.4949, 0.8421, 0.7884], ["O", 0.1616, 0.2983, 0.9632], ["O", 0.8533, 0.3148, 0.922], ["O", 0.8806, 0.7067, 0.6195], ["P", 0.2531, 0.7605, 0.9446], ["O", 0.3209, 0.4925, 0.7967], ["P", 0.6632, 0.9867, 0.6299], ["O", 0.6437, 0.0252, 0.9259], ["O", 0.6625, 0.8553, 0.6184], ["O", 0.192, 0.9702, 0.895], ["O", 0.7852, 0.6252, 0.9675]]}, "definitions": "The barrier for holes is the channel's valence edge less the insulator's, and that for electrons is the insulator's conduction edge less the channel's. By our own rule, the glass's valence edge passes over one filled level for every 20 anions, which in oxides usually puts it 0.2 to 0.7 eV under the highest, and with nitrogen can put it further. Its conduction edge passes over up to as many empty levels that are spread over fewer than ten atoms.", "run_times": ["r²SCAN and HSE06 on the channel's crystal (4 atoms): 11 s on 16 vCPUs (Intel Xeon).", "melt, quench and vibrations of the glass with PET-MAD, 6 runs (109 atoms): 4,209 to 4,578 s each on 4 vCPUs (AMD EPYC).", "r²SCAN relaxation of the glass in the DFT code, 5 runs (109 atoms): 296 to 672 s each on 16 vCPUs (AMD EPYC, Intel Xeon).", "levels of the glass in the DFT code, once with HSE06 and twice with dielectric-dependent PBE0, 5 runs (109 atoms): 243 to 1,082 s each on 16 vCPUs (AMD EPYC, Intel Xeon).", "r²SCAN relaxation of the glass in the DFT code, with no result: 1,463 s on 16 vCPUs (AMD EPYC).", "melt and quench of the insulator on the channel with PET-MAD, 10 runs (292 atoms): 1,144 to 2,740 s each on 16 vCPUs (AMD EPYC).", "r²SCAN relaxation of the stack in the DFT code, 10 runs (382 atoms): 506 to 1,544 s each on 16 vCPUs (Intel Xeon)."]}